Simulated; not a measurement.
{"series": "Hyperfine couplings: pairs of H in oxygen vacancies in amorphous Ga–Zn oxide (Ga:Zn = 5:1)", "what_changes": "the site", "about": "These values are gathered from the members' own records, and the series may have further members that aren't given here. A pair of members is compared in the methods that have both. The methods disagree on it if two put it in opposite orders, each by more than any stated margin, and it's otherwise too close to tell if one is within that margin. Signs are counted likewise. A percentage is null where the mean size is within the margin. Agreement between methods doesn't show that they're right.", "quantities": [{"quantity": "the standard deviation of the whole ESR pattern at charge +1 (with a neutral H atom or a hole on O), in mT", "methods_and_checks": ["Plane-wave PAW DFT in VASP 6.6.1, with the potentials In_d, Ga_d_GW, Zn, O and H, at 450 eV, in a periodic amorphous cell of about 72 metal atoms, made self-consistent at the one k-point (¼, ¼, ¼). Each run begins with a rough one in PBEsol, which in a charged cell gives a BRMIX warning, as it starts from neutral atoms. Every run is a single point at a structure that r²SCAN relaxed in our DFT code, in a cell that a learned potential had quenched. A defect's structure is a minimum from a search about one site. It needn't be the lowest there, nor its charge the stable one. The cell has one defect for about 100 O, and a uniform background cancels any charge. Its O are matched to the perfect film's by the least movement, which also names any vacant site, and a distance from the defect is from the nearest of that site and its H. r²SCAN and LAK are meta-GGAs, and HSE06 is a screened hybrid. A hyperfine coupling, as ESR or ENDOR sees it, is between the cell's one unpaired electron and a nucleus, with the atoms at rest, scalar relativity and no spin–orbit coupling. It has an isotropic (Fermi contact) part and a dipolar one, and its principal values include both. The core's polarisation is included for O, and left out for the metals. The nuclear g-factors are 5.586 for ¹H, −0.758 for ¹⁷O, 1.231 for ¹¹⁵In, 1.344 for ⁶⁹Ga and 0.350 for ⁶⁷Zn, from PySCF's table. An atom's spin is that within its own sphere, so the atoms' spins add up to less than one, and H's small sphere holds only about 37% of a neutral H atom's. The spread is the share of the atoms over which the spin lies, by the participation ratio of their spins' sizes. The pattern's standard deviation is that in field of all the ESR lines together, resolved splittings included, from the couplings of all the cell's In, Ga and H, taken as those isotopes, over all directions, at a g of 2 and in a much greater field. It isn't one line's width, and where one nucleus gives most of it, ESR may see separate lines. In, Ga and Zn count as bonded to O within 2.65, 2.35 and 2.5 Å, and to H within 2.45, 2.2 and 2.25, and H to O within 1.3. Such a form is almost never the stable one, and many sites have none. Of about 2,100, 99% lay over the mean of the two neighbouring charges in HSE06, and a neutral H atom by 1.7 to 3.2 eV. In eight small radicals in r²SCAN, each element's largest principal values were on average within 3% of those of PySCF with all electrons. In another, whose spin lies in a p orbital of O, r²SCAN's isotropic part there was 50% too large, and HSE06's 4%. At a Zn with spin in its d shell, the core's term that is left out can exceed the isotropic coupling. In six defects' cells in r²SCAN, four k-points moved the largest isotropic coupling by at most 3%, though in three the gap closed, so a larger cell, which wasn't tried, might not hold the electron so. LAK's and HSE06's values are at r²SCAN's structure, and would differ at their own. No second code has repeated a film. Against the largest principal values at ten nuclei, of interstitial Zn in ZnSe, H in CaF₂, muonium in MgO and the radicals ZnH, GaO and InO, HSE06's median miss was 5%, with eight within 30%, which passes our bars of 15% and three quarters. r²SCAN's was 5%, and LAK's 6%. But the only Ga and In among them, in GaO and InO, were 46 and 68% too small in HSE06, 30 and 44% in r²SCAN, and 10 and 12% in LAK. We found no measured coupling of a vacancy, or in a film."], "members": [{"member": "cell 1, site 151", "r²SCAN": 15.9, "LAK": 15.7, "HSE06": 17.2}, {"member": "cell 5, site 133", "note": "Its form relaxes to another structure in HSE06.", "r²SCAN": 19.6, "LAK": 19.9, "HSE06": 20.3}, {"member": "cell 7, site 93", "r²SCAN": 23.2, "LAK": 23.4, "HSE06": 23.5}], "agreement": {"margin": 1.0, "all methods": {"on_each_member's_sign": {"agree": 3, "disagree": 0}, "on_each_pair's_order": {"agree": 3, "disagree": 0}}, "LAK against r²SCAN": {"on_each_member's_sign": {"agree": 3, "disagree": 0}, "on_each_pair's_order": {"agree": 3, "disagree": 0}, "mean_difference": 0.1, "mean_absolute_difference_as_percent_of_the_mean_size": 1.2, "mean_absolute_difference_in_changes_between_members_as_percent_of_their_mean_size": 6.8}, "HSE06 against r²SCAN": {"on_each_member's_sign": {"agree": 3, "disagree": 0}, "on_each_pair's_order": {"agree": 3, "disagree": 0}, "mean_difference": 0.767, "mean_absolute_difference_as_percent_of_the_mean_size": 3.9, "mean_absolute_difference_in_changes_between_members_as_percent_of_their_mean_size": 13.7}}}, {"quantity": "¹H's isotropic coupling at an H that isn't a hydroxyl's at charge +1 (with a neutral H atom or a hole on O), in MHz", "methods_and_checks": ["Plane-wave PAW DFT in VASP 6.6.1, with the potentials In_d, Ga_d_GW, Zn, O and H, at 450 eV, in a periodic amorphous cell of about 72 metal atoms, made self-consistent at the one k-point (¼, ¼, ¼). Each run begins with a rough one in PBEsol, which in a charged cell gives a BRMIX warning, as it starts from neutral atoms. Every run is a single point at a structure that r²SCAN relaxed in our DFT code, in a cell that a learned potential had quenched. A defect's structure is a minimum from a search about one site. It needn't be the lowest there, nor its charge the stable one. The cell has one defect for about 100 O, and a uniform background cancels any charge. Its O are matched to the perfect film's by the least movement, which also names any vacant site, and a distance from the defect is from the nearest of that site and its H. r²SCAN and LAK are meta-GGAs, and HSE06 is a screened hybrid. A hyperfine coupling, as ESR or ENDOR sees it, is between the cell's one unpaired electron and a nucleus, with the atoms at rest, scalar relativity and no spin–orbit coupling. It has an isotropic (Fermi contact) part and a dipolar one, and its principal values include both. The core's polarisation is included for O, and left out for the metals. The nuclear g-factors are 5.586 for ¹H, −0.758 for ¹⁷O, 1.231 for ¹¹⁵In, 1.344 for ⁶⁹Ga and 0.350 for ⁶⁷Zn, from PySCF's table. An atom's spin is that within its own sphere, so the atoms' spins add up to less than one, and H's small sphere holds only about 37% of a neutral H atom's. The spread is the share of the atoms over which the spin lies, by the participation ratio of their spins' sizes. The pattern's standard deviation is that in field of all the ESR lines together, resolved splittings included, from the couplings of all the cell's In, Ga and H, taken as those isotopes, over all directions, at a g of 2 and in a much greater field. It isn't one line's width, and where one nucleus gives most of it, ESR may see separate lines. In, Ga and Zn count as bonded to O within 2.65, 2.35 and 2.5 Å, and to H within 2.45, 2.2 and 2.25, and H to O within 1.3. Such a form is almost never the stable one, and many sites have none. Of about 2,100, 99% lay over the mean of the two neighbouring charges in HSE06, and a neutral H atom by 1.7 to 3.2 eV. In eight small radicals in r²SCAN, each element's largest principal values were on average within 3% of those of PySCF with all electrons. In another, whose spin lies in a p orbital of O, r²SCAN's isotropic part there was 50% too large, and HSE06's 4%. At a Zn with spin in its d shell, the core's term that is left out can exceed the isotropic coupling. In six defects' cells in r²SCAN, four k-points moved the largest isotropic coupling by at most 3%, though in three the gap closed, so a larger cell, which wasn't tried, might not hold the electron so. LAK's and HSE06's values are at r²SCAN's structure, and would differ at their own. No second code has repeated a film. Against the largest principal values at ten nuclei, of interstitial Zn in ZnSe, H in CaF₂, muonium in MgO and the radicals ZnH, GaO and InO, HSE06's median miss was 5%, with eight within 30%, which passes our bars of 15% and three quarters. r²SCAN's was 5%, and LAK's 6%. But the only Ga and In among them, in GaO and InO, were 46 and 68% too small in HSE06, 30 and 44% in r²SCAN, and 10 and 12% in LAK. We found no measured coupling of a vacancy, or in a film."], "members": [{"member": "cell 1, site 151, H 173 (GaZn)", "r²SCAN": 73.0, "LAK": 70.0, "HSE06": 68.0}, {"member": "cell 1, site 151, H 174 (Zn)", "r²SCAN": 809.0, "LAK": 802.0, "HSE06": 885.0}, {"member": "cell 5, site 133, H 173 (GaZn)", "note": "Its form relaxes to another structure in HSE06.", "r²SCAN": 953.0, "LAK": 955.0, "HSE06": 997.0}, {"member": "cell 5, site 133, H 174 (Ga)", "note": "Its form relaxes to another structure in HSE06.", "r²SCAN": 340.0, "LAK": 343.0, "HSE06": 327.0}, {"member": "cell 7, site 93, H 173 (Ga2)", "r²SCAN": 6.0, "LAK": 4.0, "HSE06": 5.0}, {"member": "cell 7, site 93, H 174 (no metal)", "r²SCAN": 1272.0, "LAK": 1280.0, "HSE06": 1293.0}], "agreement": {"margin": 10.0, "all methods": {"on_each_member's_sign": {"agree": 5, "disagree": 0, "too_close_to_tell": 1}, "on_each_pair's_order": {"agree": 15, "disagree": 0}}, "LAK against r²SCAN": {"on_each_member's_sign": {"agree": 5, "disagree": 0, "too_close_to_tell": 1}, "on_each_pair's_order": {"agree": 15, "disagree": 0}, "mean_difference": 0.167, "mean_absolute_difference_as_percent_of_the_mean_size": 0.7, "mean_absolute_difference_in_changes_between_members_as_percent_of_their_mean_size": 1.0}, "HSE06 against r²SCAN": {"on_each_member's_sign": {"agree": 5, "disagree": 0, "too_close_to_tell": 1}, "on_each_pair's_order": {"agree": 15, "disagree": 0}, "mean_difference": 20.3, "mean_absolute_difference_as_percent_of_the_mean_size": 4.6, "mean_absolute_difference_in_changes_between_members_as_percent_of_their_mean_size": 6.5}}}, {"quantity": "⁶⁷Zn's isotropic coupling at the metal with the most spin at charge +1 (with a neutral H atom or a hole on O), in MHz", "methods_and_checks": ["Plane-wave PAW DFT in VASP 6.6.1, with the potentials In_d, Ga_d_GW, Zn, O and H, at 450 eV, in a periodic amorphous cell of about 72 metal atoms, made self-consistent at the one k-point (¼, ¼, ¼). Each run begins with a rough one in PBEsol, which in a charged cell gives a BRMIX warning, as it starts from neutral atoms. Every run is a single point at a structure that r²SCAN relaxed in our DFT code, in a cell that a learned potential had quenched. A defect's structure is a minimum from a search about one site. It needn't be the lowest there, nor its charge the stable one. The cell has one defect for about 100 O, and a uniform background cancels any charge. Its O are matched to the perfect film's by the least movement, which also names any vacant site, and a distance from the defect is from the nearest of that site and its H. r²SCAN and LAK are meta-GGAs, and HSE06 is a screened hybrid. A hyperfine coupling, as ESR or ENDOR sees it, is between the cell's one unpaired electron and a nucleus, with the atoms at rest, scalar relativity and no spin–orbit coupling. It has an isotropic (Fermi contact) part and a dipolar one, and its principal values include both. The core's polarisation is included for O, and left out for the metals. The nuclear g-factors are 5.586 for ¹H, −0.758 for ¹⁷O, 1.231 for ¹¹⁵In, 1.344 for ⁶⁹Ga and 0.350 for ⁶⁷Zn, from PySCF's table. An atom's spin is that within its own sphere, so the atoms' spins add up to less than one, and H's small sphere holds only about 37% of a neutral H atom's. The spread is the share of the atoms over which the spin lies, by the participation ratio of their spins' sizes. The pattern's standard deviation is that in field of all the ESR lines together, resolved splittings included, from the couplings of all the cell's In, Ga and H, taken as those isotopes, over all directions, at a g of 2 and in a much greater field. It isn't one line's width, and where one nucleus gives most of it, ESR may see separate lines. In, Ga and Zn count as bonded to O within 2.65, 2.35 and 2.5 Å, and to H within 2.45, 2.2 and 2.25, and H to O within 1.3. Such a form is almost never the stable one, and many sites have none. Of about 2,100, 99% lay over the mean of the two neighbouring charges in HSE06, and a neutral H atom by 1.7 to 3.2 eV. In eight small radicals in r²SCAN, each element's largest principal values were on average within 3% of those of PySCF with all electrons. In another, whose spin lies in a p orbital of O, r²SCAN's isotropic part there was 50% too large, and HSE06's 4%. At a Zn with spin in its d shell, the core's term that is left out can exceed the isotropic coupling. In six defects' cells in r²SCAN, four k-points moved the largest isotropic coupling by at most 3%, though in three the gap closed, so a larger cell, which wasn't tried, might not hold the electron so. LAK's and HSE06's values are at r²SCAN's structure, and would differ at their own. No second code has repeated a film. Against the largest principal values at ten nuclei, of interstitial Zn in ZnSe, H in CaF₂, muonium in MgO and the radicals ZnH, GaO and InO, HSE06's median miss was 5%, with eight within 30%, which passes our bars of 15% and three quarters. r²SCAN's was 5%, and LAK's 6%. But the only Ga and In among them, in GaO and InO, were 46 and 68% too small in HSE06, 30 and 44% in r²SCAN, and 10 and 12% in LAK. We found no measured coupling of a vacancy, or in a film."], "members": [{"member": "cell 1, site 151, Zn 62 (3 O and 2 H)", "r²SCAN": -79.0, "LAK": -81.0, "HSE06": -77.0}, {"member": "cell 5, site 133, Zn 69 (4 O and 1 H)", "note": "Its form relaxes to another structure in HSE06.", "r²SCAN": -43.0, "LAK": -48.0, "HSE06": -35.0}, {"member": "cell 7, site 93, Zn 61 (5 O)", "r²SCAN": 6.0, "LAK": 6.0, "HSE06": 5.0}], "agreement": {"margin": 10.0, "all methods": {"on_each_member's_sign": {"agree": 2, "disagree": 0, "too_close_to_tell": 1}, "on_each_pair's_order": {"agree": 3, "disagree": 0}}, "LAK against r²SCAN": {"on_each_member's_sign": {"agree": 2, "disagree": 0, "too_close_to_tell": 1}, "on_each_pair's_order": {"agree": 3, "disagree": 0}, "mean_difference": -2.33, "mean_absolute_difference_as_percent_of_the_mean_size": 5.5, "mean_absolute_difference_in_changes_between_members_as_percent_of_their_mean_size": 5.9}, "HSE06 against r²SCAN": {"on_each_member's_sign": {"agree": 2, "disagree": 0, "too_close_to_tell": 1}, "on_each_pair's_order": {"agree": 3, "disagree": 0}, "mean_difference": 3.0, "mean_absolute_difference_as_percent_of_the_mean_size": 8.6, "mean_absolute_difference_in_changes_between_members_as_percent_of_their_mean_size": 10.6}}}, {"quantity": "the standard deviation of the whole ESR pattern at charge +1 (with one electron trapped on metals), in mT", "methods_and_checks": ["Plane-wave PAW DFT in VASP 6.6.1, with the potentials In_d, Ga_d_GW, Zn, O and H, at 450 eV, in a periodic amorphous cell of about 72 metal atoms, made self-consistent at the one k-point (¼, ¼, ¼). Each run begins with a rough one in PBEsol, which in a charged cell gives a BRMIX warning, as it starts from neutral atoms. Every run is a single point at a structure that r²SCAN relaxed in our DFT code, in a cell that a learned potential had quenched. A defect's structure is a minimum from a search about one site. It needn't be the lowest there, nor its charge the stable one. The cell has one defect for about 100 O, and a uniform background cancels any charge. Its O are matched to the perfect film's by the least movement, which also names any vacant site, and a distance from the defect is from the nearest of that site and its H. r²SCAN and LAK are meta-GGAs, and HSE06 is a screened hybrid. A hyperfine coupling, as ESR or ENDOR sees it, is between the cell's one unpaired electron and a nucleus, with the atoms at rest, scalar relativity and no spin–orbit coupling. It has an isotropic (Fermi contact) part and a dipolar one, and its principal values include both. The core's polarisation is included for O, and left out for the metals. The nuclear g-factors are 5.586 for ¹H, −0.758 for ¹⁷O, 1.231 for ¹¹⁵In, 1.344 for ⁶⁹Ga and 0.350 for ⁶⁷Zn, from PySCF's table. An atom's spin is that within its own sphere, so the atoms' spins add up to less than one, and H's small sphere holds only about 37% of a neutral H atom's. The spread is the share of the atoms over which the spin lies, by the participation ratio of their spins' sizes. The pattern's standard deviation is that in field of all the ESR lines together, resolved splittings included, from the couplings of all the cell's In, Ga and H, taken as those isotopes, over all directions, at a g of 2 and in a much greater field. It isn't one line's width, and where one nucleus gives most of it, ESR may see separate lines. In, Ga and Zn count as bonded to O within 2.65, 2.35 and 2.5 Å, and to H within 2.45, 2.2 and 2.25, and H to O within 1.3. Such a form is almost never the stable one, and many sites have none. Of about 2,100, 99% lay over the mean of the two neighbouring charges in HSE06, and a neutral H atom by 1.7 to 3.2 eV. In eight small radicals in r²SCAN, each element's largest principal values were on average within 3% of those of PySCF with all electrons. In another, whose spin lies in a p orbital of O, r²SCAN's isotropic part there was 50% too large, and HSE06's 4%. At a Zn with spin in its d shell, the core's term that is left out can exceed the isotropic coupling. In six defects' cells in r²SCAN, four k-points moved the largest isotropic coupling by at most 3%, though in three the gap closed, so a larger cell, which wasn't tried, might not hold the electron so. LAK's and HSE06's values are at r²SCAN's structure, and would differ at their own. No second code has repeated a film. Against the largest principal values at ten nuclei, of interstitial Zn in ZnSe, H in CaF₂, muonium in MgO and the radicals ZnH, GaO and InO, HSE06's median miss was 5%, with eight within 30%, which passes our bars of 15% and three quarters. r²SCAN's was 5%, and LAK's 6%. But the only Ga and In among them, in GaO and InO, were 46 and 68% too small in HSE06, 30 and 44% in r²SCAN, and 10 and 12% in LAK. We found no measured coupling of a vacancy, or in a film."], "members": [{"member": "cell 3, site 162", "r²SCAN": 115.2, "LAK": 119.3, "HSE06": 121.2}, {"member": "cell 4, site 169", "r²SCAN": 161.5, "LAK": 166.6, "HSE06": 165.1}], "agreement": {"margin": 1.0, "all methods": {"on_each_member's_sign": {"agree": 2, "disagree": 0}, "on_each_pair's_order": {"agree": 1, "disagree": 0}}, "LAK against r²SCAN": {"on_each_member's_sign": {"agree": 2, "disagree": 0}, "on_each_pair's_order": {"agree": 1, "disagree": 0}, "mean_difference": 4.6, "mean_absolute_difference_as_percent_of_the_mean_size": 3.3, "mean_absolute_difference_in_changes_between_members_as_percent_of_their_mean_size": 2.2}, "HSE06 against r²SCAN": {"on_each_member's_sign": {"agree": 2, "disagree": 0}, "on_each_pair's_order": {"agree": 1, "disagree": 0}, "mean_difference": 4.8, "mean_absolute_difference_as_percent_of_the_mean_size": 3.5, "mean_absolute_difference_in_changes_between_members_as_percent_of_their_mean_size": 5.2}}}, {"quantity": "⁶⁹Ga's isotropic coupling at the metal with the most spin at charge +1 (with one electron trapped on metals), in MHz", "methods_and_checks": ["Plane-wave PAW DFT in VASP 6.6.1, with the potentials In_d, Ga_d_GW, Zn, O and H, at 450 eV, in a periodic amorphous cell of about 72 metal atoms, made self-consistent at the one k-point (¼, ¼, ¼). Each run begins with a rough one in PBEsol, which in a charged cell gives a BRMIX warning, as it starts from neutral atoms. Every run is a single point at a structure that r²SCAN relaxed in our DFT code, in a cell that a learned potential had quenched. A defect's structure is a minimum from a search about one site. It needn't be the lowest there, nor its charge the stable one. The cell has one defect for about 100 O, and a uniform background cancels any charge. Its O are matched to the perfect film's by the least movement, which also names any vacant site, and a distance from the defect is from the nearest of that site and its H. r²SCAN and LAK are meta-GGAs, and HSE06 is a screened hybrid. A hyperfine coupling, as ESR or ENDOR sees it, is between the cell's one unpaired electron and a nucleus, with the atoms at rest, scalar relativity and no spin–orbit coupling. It has an isotropic (Fermi contact) part and a dipolar one, and its principal values include both. The core's polarisation is included for O, and left out for the metals. The nuclear g-factors are 5.586 for ¹H, −0.758 for ¹⁷O, 1.231 for ¹¹⁵In, 1.344 for ⁶⁹Ga and 0.350 for ⁶⁷Zn, from PySCF's table. An atom's spin is that within its own sphere, so the atoms' spins add up to less than one, and H's small sphere holds only about 37% of a neutral H atom's. The spread is the share of the atoms over which the spin lies, by the participation ratio of their spins' sizes. The pattern's standard deviation is that in field of all the ESR lines together, resolved splittings included, from the couplings of all the cell's In, Ga and H, taken as those isotopes, over all directions, at a g of 2 and in a much greater field. It isn't one line's width, and where one nucleus gives most of it, ESR may see separate lines. In, Ga and Zn count as bonded to O within 2.65, 2.35 and 2.5 Å, and to H within 2.45, 2.2 and 2.25, and H to O within 1.3. Such a form is almost never the stable one, and many sites have none. Of about 2,100, 99% lay over the mean of the two neighbouring charges in HSE06, and a neutral H atom by 1.7 to 3.2 eV. In eight small radicals in r²SCAN, each element's largest principal values were on average within 3% of those of PySCF with all electrons. In another, whose spin lies in a p orbital of O, r²SCAN's isotropic part there was 50% too large, and HSE06's 4%. At a Zn with spin in its d shell, the core's term that is left out can exceed the isotropic coupling. In six defects' cells in r²SCAN, four k-points moved the largest isotropic coupling by at most 3%, though in three the gap closed, so a larger cell, which wasn't tried, might not hold the electron so. LAK's and HSE06's values are at r²SCAN's structure, and would differ at their own. No second code has repeated a film. Against the largest principal values at ten nuclei, of interstitial Zn in ZnSe, H in CaF₂, muonium in MgO and the radicals ZnH, GaO and InO, HSE06's median miss was 5%, with eight within 30%, which passes our bars of 15% and three quarters. r²SCAN's was 5%, and LAK's 6%. But the only Ga and In among them, in GaO and InO, were 46 and 68% too small in HSE06, 30 and 44% in r²SCAN, and 10 and 12% in LAK. We found no measured coupling of a vacancy, or in a film."], "members": [{"member": "cell 3, site 162, Ga 23 (4 O)", "r²SCAN": 2879.0, "LAK": 2982.0, "HSE06": 3032.0}, {"member": "cell 4, site 169, Ga 53 (3 O)", "r²SCAN": 4039.0, "LAK": 4169.0, "HSE06": 4131.0}], "agreement": {"margin": 10.0, "all methods": {"on_each_member's_sign": {"agree": 2, "disagree": 0}, "on_each_pair's_order": {"agree": 1, "disagree": 0}}, "LAK against r²SCAN": {"on_each_member's_sign": {"agree": 2, "disagree": 0}, "on_each_pair's_order": {"agree": 1, "disagree": 0}, "mean_difference": 116.0, "mean_absolute_difference_as_percent_of_the_mean_size": 3.4, "mean_absolute_difference_in_changes_between_members_as_percent_of_their_mean_size": 2.3}, "HSE06 against r²SCAN": {"on_each_member's_sign": {"agree": 2, "disagree": 0}, "on_each_pair's_order": {"agree": 1, "disagree": 0}, "mean_difference": 122.0, "mean_absolute_difference_as_percent_of_the_mean_size": 3.5, "mean_absolute_difference_in_changes_between_members_as_percent_of_their_mean_size": 5.3}}}, {"quantity": "¹H's isotropic coupling at an H that isn't a hydroxyl's at charge +1 (with one electron trapped on metals), in MHz", "methods_and_checks": ["Plane-wave PAW DFT in VASP 6.6.1, with the potentials In_d, Ga_d_GW, Zn, O and H, at 450 eV, in a periodic amorphous cell of about 72 metal atoms, made self-consistent at the one k-point (¼, ¼, ¼). Each run begins with a rough one in PBEsol, which in a charged cell gives a BRMIX warning, as it starts from neutral atoms. Every run is a single point at a structure that r²SCAN relaxed in our DFT code, in a cell that a learned potential had quenched. A defect's structure is a minimum from a search about one site. It needn't be the lowest there, nor its charge the stable one. The cell has one defect for about 100 O, and a uniform background cancels any charge. Its O are matched to the perfect film's by the least movement, which also names any vacant site, and a distance from the defect is from the nearest of that site and its H. r²SCAN and LAK are meta-GGAs, and HSE06 is a screened hybrid. A hyperfine coupling, as ESR or ENDOR sees it, is between the cell's one unpaired electron and a nucleus, with the atoms at rest, scalar relativity and no spin–orbit coupling. It has an isotropic (Fermi contact) part and a dipolar one, and its principal values include both. The core's polarisation is included for O, and left out for the metals. The nuclear g-factors are 5.586 for ¹H, −0.758 for ¹⁷O, 1.231 for ¹¹⁵In, 1.344 for ⁶⁹Ga and 0.350 for ⁶⁷Zn, from PySCF's table. An atom's spin is that within its own sphere, so the atoms' spins add up to less than one, and H's small sphere holds only about 37% of a neutral H atom's. The spread is the share of the atoms over which the spin lies, by the participation ratio of their spins' sizes. The pattern's standard deviation is that in field of all the ESR lines together, resolved splittings included, from the couplings of all the cell's In, Ga and H, taken as those isotopes, over all directions, at a g of 2 and in a much greater field. It isn't one line's width, and where one nucleus gives most of it, ESR may see separate lines. In, Ga and Zn count as bonded to O within 2.65, 2.35 and 2.5 Å, and to H within 2.45, 2.2 and 2.25, and H to O within 1.3. Such a form is almost never the stable one, and many sites have none. Of about 2,100, 99% lay over the mean of the two neighbouring charges in HSE06, and a neutral H atom by 1.7 to 3.2 eV. In eight small radicals in r²SCAN, each element's largest principal values were on average within 3% of those of PySCF with all electrons. In another, whose spin lies in a p orbital of O, r²SCAN's isotropic part there was 50% too large, and HSE06's 4%. At a Zn with spin in its d shell, the core's term that is left out can exceed the isotropic coupling. In six defects' cells in r²SCAN, four k-points moved the largest isotropic coupling by at most 3%, though in three the gap closed, so a larger cell, which wasn't tried, might not hold the electron so. LAK's and HSE06's values are at r²SCAN's structure, and would differ at their own. No second code has repeated a film. Against the largest principal values at ten nuclei, of interstitial Zn in ZnSe, H in CaF₂, muonium in MgO and the radicals ZnH, GaO and InO, HSE06's median miss was 5%, with eight within 30%, which passes our bars of 15% and three quarters. r²SCAN's was 5%, and LAK's 6%. But the only Ga and In among them, in GaO and InO, were 46 and 68% too small in HSE06, 30 and 44% in r²SCAN, and 10 and 12% in LAK. We found no measured coupling of a vacancy, or in a film."], "members": [{"member": "cell 3, site 162, H 174 (Ga2)", "r²SCAN": 22.0, "LAK": 19.0, "HSE06": 18.0}, {"member": "cell 4, site 169, H 173 (no metal)", "r²SCAN": 12.0, "LAK": 15.0, "HSE06": 10.0}, {"member": "cell 4, site 169, H 174 (no metal)", "r²SCAN": 3.0, "LAK": 4.0, "HSE06": 3.0}], "agreement": {"margin": 10.0, "all methods": {"on_each_member's_sign": {"agree": 1, "disagree": 0, "too_close_to_tell": 2}, "on_each_pair's_order": {"agree": 1, "disagree": 0, "too_close_to_tell": 2}}, "LAK against r²SCAN": {"on_each_member's_sign": {"agree": 2, "disagree": 0, "too_close_to_tell": 1}, "on_each_pair's_order": {"agree": 1, "disagree": 0, "too_close_to_tell": 2}, "mean_difference": 0.333, "mean_absolute_difference_as_percent_of_the_mean_size": 18.9, "mean_absolute_difference_in_changes_between_members_as_percent_of_their_mean_size": 31.6}, "HSE06 against r²SCAN": {"on_each_member's_sign": {"agree": 1, "disagree": 0, "too_close_to_tell": 2}, "on_each_pair's_order": {"agree": 1, "disagree": 0, "too_close_to_tell": 2}, "mean_difference": -2.0, "mean_absolute_difference_as_percent_of_the_mean_size": 16.2, "mean_absolute_difference_in_changes_between_members_as_percent_of_their_mean_size": 21.1}}}]}